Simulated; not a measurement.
{"formula": "Sr3Rh4Al12", "space_group": "P6_3/mmc", "property": "optical response and colour of a metal", "method": {"name": "r²SCAN", "program": "dft", "known_error": "In our tests on 21 metals, its reflectance near 633 nm missed the measured one by 4 percentage points in the median, but by 19 to 28 in copper, TiN and AuAl₂, and in an earlier test by 38 in VN."}, "notes": ["The spectrum is that of independent particles, without local fields or spin–orbit coupling. The free electrons' damping isn't calculated, but taken as 0.1 eV. The transitions between bands are smeared by 0.1 eV, and their lifetimes, which would smooth peaks and dips, are left out.", "A reflectance is a flat surface's at normal incidence, and the colour is that of its mirror reflection in daylight. They and ε are means over polarisations. The film is free-standing and has that mean ε, and the sunlight is AM1.5G. The sphere is far smaller than the wavelength, and a value for a range is a mean over photon energy. The dip is the lowest clear local minimum from 390 to 750 nm, and its place is only rough.", "The lowest plasmon is taken as the first energy at which ε₁ rises through zero with an ε₂ under 2, or under 5 if that zero is sharp. The strongest peak of energy loss can lie far higher. Over 8 eV ε₁ often grazes zero, so the plasmon can be many eV wide, and another zero could have counted. Its energy hasn't been tested against measurement."], "values": {"unscreened_plasma_energy_of_free_electrons_eV": 2.1, "least_unscreened_plasma_energy_over_polarisations_eV": 1.46, "polarisation_of_plasmon_and_onset": "across c", "lowest_plasmon_eV": 15.06, "interband_onset_eV": null, "reflectance_percent": {"450 nm": 52, "550 nm": 47, "633 nm": 43, "650 nm": 43}, "permittivity_at_633_nm": {"ε1": 9.6, "ε2": 15}, "dip_in_reflectance": {"wavelength_nm": 670, "reflectance_percent": 42}, "interband_ε2": {"0.5 eV": 44, "0.75 eV": 52, "1 eV": 27, "1.25 eV": 23, "1.5 eV": 15, "2 eV": 15, "3 eV": 19, "5 eV": 8.7}, "colour_CIELAB": {"L*": 74, "a*": -3, "b*": -6, "C*": 6}, "sunlight_absorbed_by_an_opaque_piece_percent": 48, "daylight_through_a_10_nm_film_percent": 24, "width_of_hyperbolic_range_eV": 0.0, "absorption_of_a_small_sphere_in_water_um2_per_um3": {"400 to 700 nm": 11, "700 to 1350 nm": 6.5}, "mean_interband_ε2_from_800_to_2500_nm": 32}, "structure": {"cell": {"a": 8.947, "c": 9.668}, "sites": [["Sr", "6h", 0.1936, 0.3872, 0.25], ["Rh", "2a", 0, 0, 0], ["Rh", "6g", 0.5, 0, 0], ["Al", "2b", 0, 0, 0.25], ["Al", "4f", "1/3", "2/3", 0.5094], ["Al", "6h", 0.5633, 0.1266, 0.25], ["Al", "12k", 0.1622, 0.3244, 0.5781]], "relaxed_in": "r²SCAN", "starting_structure": "a guess, made by putting other elements into another crystal's structure, and relaxing or resizing it with learned potentials"}, "ground_state": {"method": "r²SCAN", "program": "dft", "energy_above_hull_meV_per_atom": 0, "magnetic_order": "none"}, "notes_on_the_results": {"notes": ["The free electrons' plasma energy is 2.10 eV (2.3 across c and 1.5 along c). The plasmon is given for light polarised across c, where the crystal conducts best. That polarisation's ε₁ first rises through zero at 0.45 eV, but with an ε₂ of 65 that is too damped to count as a plasmon. The lowest zero that is sharp, or has little loss, is the plasmon at 15.06 eV.", "Up to 8 eV, the mean ε₂ of the transitions between bands has a local peak of 23 at 2.6 eV. For light polarised across c, the ε₂ of the transitions between bands is already over 1 at 0.3 eV, the lowest energy that is looked at, so no onset is given. A clear window, in which it stays under 1 just above the plasmon, is looked for only where the plasmon lies under 5 eV.", "At 633 nm, depending on the polarisation, it reflects 42% across c and 45% along c, a contrast of 3 points.", "Between 0.5 and 5 eV, a small sphere of it in water absorbs with its most prominent peak at 1.72 eV, where its cross-section for each volume is 9.0 μm² per μm³ and ε is 4.2 + 14i for the polarisation that absorbs most. By 5 eV that cross-section has risen further, to 62. The sphere's plasmon needs ε₁ near −3.5 and a small ε₂.", "From 0.70 eV to 1.46 eV, ε₁ is negative for one polarisation and positive for another, and that is the widest of several such stretches. But to count as hyperbolic it has to be larger in size than ε₂ in both, and no such range is 0.05 eV wide. Within that stretch it comes nearest at 0.92 eV, where ε is −14 + 35i across c and 17 + 27i along c."]}, "run_times": {"this_property": ["r²SCAN single point with independent-particle optics (38 atoms, 5×5×5 k-mesh, 401 bands, k·p interpolation between the k-points): 2.0 min on 16 vCPUs (Intel Xeon)."]}}